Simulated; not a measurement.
{"material": "LaAl₀.₇₅Y₀.₂₅O₃/KNbO₃ on SrTiO₃(001)", "family": "junctions of perovskite oxides", "design": {"substrate": "SrTiO3", "face": "001", "first": "LaAl0.75Y0.25O3", "second": "KNbO3"}, "junction": "LaAl₀.₇₅Y₀.₂₅O₃/KNbO₃ on SrTiO₃(001)", "structure": "perovskite", "substrate": "SrTiO₃", "face": "(001)", "method": {"program": "dft", "version": "0.2.0 for most permittivities and relaxations of superlattices", "settings": "PAW at 520 eV. Each layer is relaxed in r²SCAN as a strained bulk crystal. Its band edges are those of a dielectric-dependent hybrid, which is PBE0 with its share of exact exchange set once to the inverse of the layer's electronic permittivity in r²SCAN. r²SCAN adds the shifts from a finer k-mesh and from spin–orbit coupling. The potentials at the atoms of an r²SCAN superlattice line up the two layers, whose middles are held while the interfaces relax, and the barriers are the mean of its two interfaces'."}, "check_against_measurements": {"summary": "The barrier for holes was compared with five measured junctions (Schafranek et al., 2011; Treske et al., 2015; Baniecki et al., 2017; Kim et al., 2019; Hoffmann et al., 2026), which are too few for a verdict. Two of the five are photoemission values that their authors think 0.3 and 0.4 eV too small, and two more junctions were left out since laboratories disagree. Its mean error was 0.58 eV in a value, more than the measured values' mean size of 0.34 eV, and 0.43 eV in a change between two junctions, which beats predicting no change (0.73 eV) only through one of the five. Two barriers calculated as 1.1 eV were measured as 0.16 and 0.30 eV, and one calculated as −0.54 eV as 0.15 eV. HSE06, which hadn't been chosen beforehand, did better on the same five, with 0.37 eV in a value and 0.16 eV in a change. The barrier for electrons did worse than predicting no change, with a mean error of 1.2 eV on six junctions, whose values were derived from valence offsets and gaps, or from tunnelling fits that their authors call underestimates (Kim et al., 2017 and 2019; Cho et al., 2021). Alloys and the gaps are unchecked.", "properties": {"barrier for holes": {"bar": "missed, with too few cases, an error in a change of 0.43 eV, against a bar of 0.35 and 0.73 for predicting no change, and an error in a value of 0.58 eV, against a bar of 0.17", "least_change_taken_as_resolved": "0.75 eV"}}, "failed": {"barrier for electrons": "an error in a change of 0.83 eV, against a bar of 0.13 and 0.27 for predicting no change"}}, "warnings": "An alloy is one small ordered cell, the interfaces are undoped, and the atoms don't vibrate. Whether a layer could be grown, or would relax its strain, separate or take another structure, is untested. Each bulk layer keeps a centre of inversion, so a ferroelectric is calculated unpolarised. The superlattice's free planes can polarise. In five junctions with a titanate, barring their moves in the plane changed the r²SCAN line-up by up to 0.05 eV. Relaxed in the DFT code's r²SCAN, eleven alloys' lattice constants lay from 0.1% below to 0.8% above the interpolated ones, so an alloy's strains can be out by that much. Two B cations in equal amounts are in rock-salt order, whose gap may be far from a random alloy's. The layers share an AO plane at one interface and a BO₂ plane at the other, and the barriers are the mean of the two. Those planes leave no charge even where the cations' valences differ, so any electron gas is left out.", "definitions": "The barrier for electrons is the second layer's conduction edge less the first's, and that for holes is the first's valence edge less the second's. Of the four methods, the last is the result, and the only one that the check against measurements speaks of. The substrate only sets the lattice in the plane. Strain is positive under tension, against a lattice that in an alloy is interpolated linearly between calculated ones.", "barriers_from_the_first_layer_into_the_second_eV": {"r²SCAN": {"electrons": -3.075, "holes": 0.338}, "HSE06": {"electrons": -3.25, "holes": 0.277}, "dielectric-dependent hybrid": {"electrons": -3.371, "holes": -0.005}, "that hybrid with spin–orbit coupling": {"electrons": -3.413, "holes": -0.008}}, "calculated_alignment": "between straddling and staggered, as one barrier is under 0.1 eV", "layers": [{"material": "LaAl₀.₇₅Y₀.₂₅O₃", "is_an_ordered_model_of_an_alloy": true, "strains_along_the_cell_vectors_in_the_plane_percent": [0.04, 0.04], "principal_strains_in_the_plane_percent": [0.04, 0.04], "strain_along_the_growth_percent": 0.94, "mean_bonds_A": {"Al–O": 1.936, "Y–O": 2.175}, "mean_B_O_B_angles_degrees": {"in the plane": 158.1, "across the plane": 160.2}, "electronic_permittivity_r2scan": 4.4, "share_of_exact_exchange": 0.227, "orbitals_of_the_edges_r2scan": {"valence": {"O 2p": 0.948, "Y 4p": 0.006, "La 5p": 0.011, "La 5d": 0.017, "La 4f": 0.015}, "conduction": {"O 2s": 0.031, "O 2p": 0.055, "Y 4d": 0.008, "La 5d": 0.556, "La 4f": 0.349}}, "gap_eV": {"r²SCAN": 4.739, "HSE06": 5.867, "dielectric-dependent hybrid": 6.405, "that hybrid with spin–orbit coupling": 6.404}, "structure_before_relaxing_A": {"symbols": ["O", "O", "O", "O", "O", "O", "O", "O", "O", "O", "O", "O", "Al", "Al", "Al", "Y", "La", "La", "La", "La"], "cell": [[5.524, 0.0, 0.0], [0.0, 5.524, 0.0], [0.0, 0.0, 7.807303]], "positions": [[1.2429, 1.5191, -0.19519], [4.0049, 1.2429, 0.19519], [1.5191, 4.2811, -0.19519], [4.2811, 4.0049, 0.19519], [0.27619, 0.0, 1.951826], [2.48581, 2.762, 1.951826], [1.2429, 1.5191, 4.098842], [4.0049, 1.2429, 3.708462], [1.5191, 4.2811, 4.098842], [4.2811, 4.0049, 3.708462], [-0.27619, 0.0, 5.855478], [3.03819, 2.762, 5.855478], [0.0, 0.0, 0.0], [2.762, 2.762, 0.0], [0.0, 0.0, 3.903652], [2.762, 2.762, 3.903652], [2.762, 0.0, 1.951826], [0.0, 2.762, 1.951826], [2.762, 0.0, 5.855478], [0.0, 2.762, 5.855478]]}, "structure_after_relaxing_A": {"symbols": ["O", "O", "O", "O", "O", "O", "O", "O", "O", "O", "O", "O", "Al", "Al", "Al", "Y", "La", "La", "La", "La"], "cell": [[5.524, 0.0, 0.0], [0.0, 5.524, 0.0], [-0.009421, 0.069763, 7.882294]], "positions": [[1.377242, 1.430141, 7.623683], [4.162093, 1.383764, 0.21882], [1.352486, 4.209999, 7.663473], [4.137337, 4.163622, 0.258611], [0.348411, 0.084606, 1.904358], [2.433831, 2.761763, 1.794192], [0.937562, 1.626847, 4.188165], [3.945775, 0.991507, 3.679326], [1.568804, 4.602255, 4.202967], [4.577017, 3.966916, 3.694128], [5.166168, -0.014844, 5.977936], [3.080748, 2.832, 6.088102], [0.0, -0.0, -0.0], [2.762, 2.762, 0.0], [-0.00471, 0.034881, 3.941147], [2.75729, 2.796881, 3.941147], [2.765345, -0.028547, 1.866879], [-0.008903, 2.687828, 1.879605], [2.749234, 0.098309, 6.015415], [-0.000518, 2.905934, 6.002688]]}}, {"material": "KNbO₃", "is_an_ordered_model_of_an_alloy": false, "strains_along_the_cell_vectors_in_the_plane_percent": [-2.26, -2.26], "principal_strains_in_the_plane_percent": [-2.26, -2.26], "strain_along_the_growth_percent": 0.91, "mean_bonds_A": {"Nb–O": 1.974}, "mean_B_O_B_angles_degrees": {"in the plane": 179.7, "across the plane": 179.9}, "electronic_permittivity_r2scan": 5.63, "share_of_exact_exchange": 0.178, "orbitals_of_the_edges_r2scan": {"valence": {"O 2p": 0.999}, "conduction": {"Nb 4d": 1.0}}, "gap_eV": {"r²SCAN": 2.002, "HSE06": 2.894, "dielectric-dependent hybrid": 3.028, "that hybrid with spin–orbit coupling": 2.983}, "structure_before_relaxing_A": {"symbols": ["O", "O", "O", "O", "O", "O", "O", "O", "O", "O", "O", "O", "Nb", "Nb", "Nb", "Nb", "K", "K", "K", "K"], "cell": [[5.524, 0.0, 0.0], [0.0, 5.524, 0.0], [0.0, 0.0, 8.102603]], "positions": [[1.2429, 1.5191, -0.202594], [4.0049, 1.2429, 0.202594], [1.5191, 4.2811, -0.202594], [4.2811, 4.0049, 0.202594], [0.276161, 0.0, 2.025651], [2.485839, 2.762, 2.025651], [1.2429, 1.5191, 4.253895], [4.0049, 1.2429, 3.848708], [1.5191, 4.2811, 4.253895], [4.2811, 4.0049, 3.848708], [-0.276161, 0.0, 6.076952], [3.038161, 2.762, 6.076952], [0.0, 0.0, 0.0], [2.762, 2.762, 0.0], [0.0, 0.0, 4.051302], [2.762, 2.762, 4.051302], [2.762, 0.0, 2.025651], [0.0, 2.762, 2.025651], [2.762, 0.0, 6.076952], [0.0, 2.762, 6.076952]]}, "structure_after_relaxing_A": {"symbols": ["O", "O", "O", "O", "O", "O", "O", "O", "O", "O", "O", "O", "Nb", "Nb", "Nb", "Nb", "K", "K", "K", "K"], "cell": [[5.524, 0.0, 0.0], [0.0, 5.524, 0.0], [0.0, 0.0, 8.064634]], "positions": [[1.378053, 1.383935, 8.0637], [4.140053, 1.378065, 0.000934], [1.383947, 4.145935, 8.0637], [4.145947, 4.140065, 0.000934], [0.001094, 0.00026, 2.016159], [2.760906, 2.76226, 2.016159], [1.378053, 1.383935, 4.033251], [4.140053, 1.378065, 4.031383], [1.383947, 4.145935, 4.033251], [4.145947, 4.140065, 4.031383], [5.522906, -0.00026, 6.048476], [2.763094, 2.76174, 6.048476], [0.0, -0.0, 0.0], [2.762, 2.762, 0.0], [0.0, -0.0, 4.032317], [2.762, 2.762, 4.032317], [2.762119, 2.6e-05, 2.016159], [-0.000119, 2.762026, 2.016159], [2.761881, -2.6e-05, 6.048476], [0.000119, 2.761974, 6.048476]]}}], "superlattice": {"thicknesses_A": {"KNbO₃": 22.2, "LaAl₀.₇₅Y₀.₂₅O₃": 25.6}, "atoms_held": [1, 3, 6, 8, 11, 14, 17, 20, 23, 26, 29, 31, 34, 36, 39, 42, 45, 48, 51, 53, 56, 59, 63, 66, 70, 73, 76, 79, 82, 85, 89, 92, 95, 98, 102, 105, 108, 111, 115, 118], "structure_before_relaxing_A": {"symbols": ["O", "O", "O", "O", "O", "O", "O", "O", "O", "O", "O", "O", "O", "O", "O", "O", "O", "O", "O", "O", "O", "O", "O", "O", "O", "O", "O", "O", "O", "O", "O", "O", "O", "Nb", "Nb", "Nb", "Nb", "Nb", "Nb", "Nb", "Nb", "Nb", "Nb", "Nb", "K", "K", "K", "K", "K", "K", "K", "K", "K", "K", "K", "O", "O", "O", "O", "O", "O", "O", "O", "O", "O", "O", "O", "O", "O", "O", "O", "O", "O", "O", "O", "O", "O", "O", "O", "O", "O", "O", "O", "O", "O", "O", "O", "O", "O", "O", "O", "O", "O", "O", "Al", "Al", "Al", "Al", "Al", "Al", "Al", "Al", "Al", "Al", "Y", "Y", "Y", "La", "La", "La", "La", "La", "La", "La", "La", "La", "La", "La", "La", "La"], "cell": [[5.524, 0.0, 0.0], [0.0, 5.524, 0.0], [-0.030618, 0.22673, 47.795199]], "positions": [[1.347435, 1.610665, 47.794265], [1.378053, 1.383935, 8.0637], [1.378053, 1.383935, 16.128334], [4.140053, 1.378065, 8.065568], [4.140053, 1.378065, 16.130202], [1.353329, 4.372665, 47.794265], [1.383947, 4.145935, 8.0637], [1.383947, 4.145935, 16.128334], [4.145947, 4.140065, 8.065568], [4.145947, 4.140065, 16.130202], [0.001094, 5.52426, 2.016159], [0.001094, 5.52426, 10.080793], [0.001094, 5.52426, 18.145427], [2.760906, 2.76226, 2.016159], [2.760906, 2.76226, 10.080793], [2.760906, 2.76226, 18.145427], [1.378053, 1.383935, 4.033251], [1.378053, 1.383935, 12.097885], [1.378053, 1.383935, 20.162519], [4.140053, 1.378065, 4.031383], [4.140053, 1.378065, 12.096017], [4.140053, 1.378065, 20.160651], [1.383947, 4.145935, 4.033251], [1.383947, 4.145935, 12.097885], [1.383947, 4.145935, 20.162519], [4.145947, 4.140065, 4.031383], [4.145947, 4.140065, 12.096017], [4.145947, 4.140065, 20.160651], [-0.001094, 5.52374, 6.048476], [-0.001094, 5.52374, 14.11311], [2.763094, 2.76174, 6.048476], [2.763094, 2.76174, 14.11311], [2.763094, 2.76174, 22.177744], [0.0, 0.0, -0.0], [0.0, 5.524, 8.064634], [0.0, 5.524, 16.129268], [2.762, 2.762, 8.064634], [2.762, 2.762, 16.129268], [0.0, 5.524, 4.032317], [0.0, 5.524, 12.096951], [0.0, 5.524, 20.161585], [2.762, 2.762, 4.032317], [2.762, 2.762, 12.096951], [2.762, 2.762, 20.161585], [2.762119, 5.524026, 2.016159], [2.762119, 5.524026, 10.080793], [2.762119, 5.524026, 18.145427], [-0.000119, 2.762026, 2.016159], [-0.000119, 2.762026, 10.080793], [-0.000119, 2.762026, 18.145427], [2.761881, 5.523974, 6.048476], [2.761881, 5.523974, 14.11311], [0.000119, 2.761974, 6.048476], [0.000119, 2.761974, 14.11311], [0.000119, 2.761974, 22.177744], [1.384308, 1.377819, 23.889706], [1.374887, 1.447582, 31.772], [1.365466, 1.517345, 39.654294], [4.159738, 1.401205, 24.367137], [4.150317, 1.470968, 32.249431], [4.140896, 1.540731, 40.131725], [4.162093, 1.383764, 0.21882], [1.359552, 4.157677, 23.929496], [1.350131, 4.22744, 31.81179], [1.34071, 4.297203, 39.694084], [4.134982, 4.181063, 24.406928], [4.125561, 4.250826, 32.289222], [4.11614, 4.320589, 40.171516], [4.137337, 4.163622, 0.258611], [0.346056, 5.626047, 26.052675], [0.336635, 0.17181, 33.934969], [0.327214, 0.241573, 41.817263], [2.431476, 2.779204, 25.942509], [2.422055, 2.848967, 33.824803], [2.412634, 2.91873, 41.707097], [0.935207, 1.644288, 28.336482], [0.925786, 1.714051, 36.218776], [0.916365, 1.783814, 44.10107], [3.94342, 1.008948, 27.827643], [3.933999, 1.078711, 35.709937], [3.924578, 1.148474, 43.592231], [1.566449, 4.619696, 28.351284], [1.557028, 4.689459, 36.233578], [1.547607, 4.759222, 44.115872], [4.574662, 3.984357, 27.842445], [4.565241, 4.05412, 35.724739], [4.55582, 4.123883, 43.607033], [5.173234, 5.456834, 22.243959], [5.163813, 5.526597, 30.126253], [5.154392, 5.59636, 38.008547], [5.144971, 5.666123, 45.890841], [3.078393, 2.849441, 30.236419], [3.068972, 2.919204, 38.118713], [3.059551, 2.988967, 46.001007], [-0.002355, 5.541441, 24.148317], [-0.011776, 5.611204, 32.030611], [-0.021197, 5.680967, 39.912905], [2.759645, 2.779441, 24.148317], [2.750224, 2.849204, 32.030611], [2.740803, 2.918967, 39.912905], [2.762, 2.762, 0.0], [-0.007065, 5.576322, 28.089464], [-0.016486, 5.646085, 35.971758], [-0.025907, 5.715848, 43.854052], [2.754935, 2.814322, 28.089464], [2.745514, 2.884085, 35.971758], [2.736093, 2.953848, 43.854052], [2.76299, 5.512894, 26.015196], [2.753569, 5.582657, 33.89749], [2.744148, 5.65242, 41.779784], [-0.011258, 2.705269, 26.027922], [-0.020679, 2.775032, 33.910216], [5.4939, 2.844795, 41.79251], [2.7563, 5.569987, 22.281438], [2.746879, 5.63975, 30.163732], [2.737458, 0.185513, 38.046026], [2.728037, 0.255276, 45.92832], [-0.002873, 2.923375, 30.151005], [-0.012294, 2.993138, 38.033299], [-0.021715, 3.062901, 45.915593]]}, "structure_after_relaxing_A": {"symbols": ["O", "O", "O", "O", "O", "O", "O", "O", "O", "O", "O", "O", "O", "O", "O", "O", "O", "O", "O", "O", "O", "O", "O", "O", "O", "O", "O", "O", "O", "O", "O", "O", "O", "Nb", "Nb", "Nb", "Nb", "Nb", "Nb", "Nb", "Nb", "Nb", "Nb", "Nb", "K", "K", "K", "K", "K", "K", "K", "K", "K", "K", "K", "O", "O", "O", "O", "O", "O", "O", "O", "O", "O", "O", "O", "O", "O", "O", "O", "O", "O", "O", "O", "O", "O", "O", "O", "O", "O", "O", "O", "O", "O", "O", "O", "O", "O", "O", "O", "O", "O", "O", "Al", "Al", "Al", "Al", "Al", "Al", "Al", "Al", "Al", "Al", "Y", "Y", "Y", "La", "La", "La", "La", "La", "La", "La", "La", "La", "La", "La", "La", "La"], "cell": [[5.524, 0.0, 0.0], [0.0, 5.524, 0.0], [-0.030618, 0.22673, 47.795199]], "positions": [[1.404693, 1.596232, 47.593795], [1.378053, 1.383935, 8.0637], [1.391303, 1.377022, 16.128567], [4.140053, 1.378065, 8.065568], [4.150199, 1.395104, 16.148774], [1.355911, 4.330636, 47.609794], [1.383947, 4.145935, 8.0637], [1.37304, 4.136635, 16.138409], [4.145947, 4.140065, 8.065568], [4.133627, 4.153426, 16.143318], [0.080819, 5.527278, 2.015236], [0.001094, 5.52426, 10.080793], [0.016756, 5.53879, 18.161522], [2.708163, 2.754652, 2.003484], [2.760906, 2.76226, 10.080793], [2.740472, 2.770213, 18.175486], [1.376211, 1.380213, 4.051357], [1.378053, 1.383935, 12.097885], [1.232917, 1.537616, 20.229206], [4.147932, 1.372591, 4.002367], [4.140053, 1.378065, 12.096017], [3.931397, 1.1863, 20.233978], [1.38307, 4.150531, 4.047129], [1.383947, 4.145935, 12.097885], [1.580201, 4.357851, 20.304937], [4.154316, 4.145098, 3.9987], [4.145947, 4.140065, 12.096017], [4.300121, 3.997887, 20.137354], [-0.010759, 5.522897, 6.046707], [-0.001094, 5.52374, 14.11311], [2.772884, 2.762677, 6.070495], [2.763094, 2.76174, 14.11311], [2.842576, 2.804434, 22.160918], [-0.031383, 0.00627, 0.122401], [0.0, 5.524, 8.064634], [0.001254, 5.526644, 16.146231], [2.762, 2.762, 8.064634], [2.760849, 2.76428, 16.119982], [0.004864, 5.525966, 4.11022], [-0.0, 5.524, 12.096951], [0.004468, 5.54561, 20.220164], [2.758472, 2.76338, 3.926266], [2.762, 2.762, 12.096951], [2.78179, 2.783012, 20.188688], [2.76602, 5.528467, 2.011426], [2.762119, 5.524026, 10.080793], [2.763004, 5.527988, 18.135629], [0.00132, 2.768782, 2.010999], [-0.000119, 2.762026, 10.080793], [0.003067, 2.7649, 18.128697], [2.763873, 5.524269, 6.049748], [2.761881, 5.523974, 14.11311], [0.000272, 2.762462, 6.049657], [0.000119, 2.761974, 14.11311], [0.00569, 2.781791, 22.285555], [1.482554, 1.304553, 23.981606], [1.374887, 1.447582, 31.772], [1.372879, 1.508517, 39.664347], [4.149265, 1.38632, 24.228358], [4.150317, 1.470968, 32.249431], [4.153126, 1.553464, 40.125267], [4.182758, 1.436971, 0.029918], [1.400997, 4.190439, 24.048811], [1.350131, 4.22744, 31.81179], [1.330427, 4.290188, 39.706844], [4.099847, 4.235714, 24.252995], [4.125561, 4.250826, 32.289222], [4.105051, 4.33358, 40.168866], [4.099093, 4.167889, 0.057553], [0.250815, 5.659605, 26.044742], [0.336635, 0.17181, 33.934969], [0.304766, 0.238214, 41.816357], [2.531165, 2.761231, 25.914673], [2.422055, 2.848967, 33.824803], [2.426491, 2.910452, 41.701839], [0.919664, 1.655938, 28.287132], [0.925786, 1.714051, 36.218776], [0.901017, 1.808249, 44.057172], [3.89759, 0.971703, 27.893848], [3.933999, 1.078711, 35.709937], [3.915696, 1.131748, 43.616942], [1.569587, 4.632121, 28.301475], [1.557028, 4.689459, 36.233578], [1.591859, 4.79428, 44.054133], [4.597703, 3.958767, 27.801237], [4.565241, 4.05412, 35.724739], [4.582226, 4.107509, 43.630107], [5.413346, 5.527869, 22.158003], [5.176654, 5.513204, 30.12121], [5.154392, 5.59636, 38.008547], [5.243728, 5.670226, 45.819027], [3.072498, 2.862138, 30.227491], [3.068972, 2.919204, 38.118713], [2.97748, 2.984201, 45.9924], [0.042474, 5.544726, 24.156813], [-0.011776, 5.611204, 32.030611], [-0.02661, 5.684798, 39.906235], [2.734953, 2.775344, 24.086448], [2.750224, 2.849204, 32.030611], [2.745796, 2.921016, 39.909919], [2.784601, 2.769871, 0.077346], [-0.021361, 5.579735, 28.065544], [-0.016486, 5.646085, 35.971758], [-0.007209, 5.717028, 43.802182], [2.759373, 2.817228, 28.068159], [2.745514, 2.884085, 35.971758], [2.740818, 2.954092, 43.84808], [2.752957, 5.532666, 26.018336], [2.753569, 5.582657, 33.89749], [2.739667, 5.663938, 41.772729], [-2.3e-05, 2.739019, 25.928579], [-0.020679, 2.775032, 33.910216], [5.504618, 2.859988, 41.777779], [2.794317, 5.532352, 22.450126], [2.747735, 5.639793, 30.145762], [2.737458, 0.185513, 38.046026], [2.74173, 0.241746, 45.910154], [-0.000118, 2.923244, 30.126677], [-0.012294, 2.993138, 38.033299], [-0.033934, 3.037598, 45.89998]]}}, "run_times": ["r²SCAN relaxation of a strained layer in the DFT code, 4 runs (20 atoms): 18 to 41 s each on 16 vCPUs (AMD EPYC).", "r²SCAN bands and permittivity of a strained layer in the DFT code, 2 runs (20 atoms): 69 to 104 s each on 16 vCPUs (AMD EPYC, Intel Xeon).", "r²SCAN, HSE06, dielectric-dependent hybrid and spin–orbit levels of a strained layer in the DFT code, 2 runs (20 atoms): 104 to 133 s each on 16 vCPUs (AMD EPYC).", "r²SCAN relaxation of the superlattice (120 atoms): 259 s on 16 vCPUs (Intel Xeon)."]}